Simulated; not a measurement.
{"formula": "LaAgIn2", "space_group": "Cmcm", "property": "orbital make-up of the electronic states", "method": {"name": "r²SCAN, with Löwdin's projections of the states", "program": "our DFT code", "known_error": "In our tests on 61 crystals, our DFT code and VASP agreed within 0.05 eV on a centre and 1 point on a share nine times in ten, but another choice of orbitals often changes a share by 10 to 60% of itself, and typically moves a centre by 0.1 eV, or by 0.3 for an early metal's d and 0.7 for a metal's p."}, "notes": ["Our DFT code projects the states on free atoms' orbitals, made orthogonal by Löwdin's method, and our own script averages over energy, so counts and shares are approximate.", "A shell's centre is the mean energy of the middle 80% of its filled states, over all its element's atoms, and its marks are the means around their 10% and 90% points. Its count includes its share of the bonds, so a formally empty shell has one too.", "Energies are from the Fermi level, and states are counted down to −12 eV, or −17 for La 5d, In 5s and In 5p. A shell may have gaps between its marks, so its centre is a mean and needn't be a level. Weight in a distant band can pull a mark far out, and the centre too.", "Densities of states are of both spins, and are converged to about 5%, except beside narrow peaks and in dips. Those at the Fermi level are averaged over about 0.1 eV, so beside a steep edge they take in its tail.", "The rest of the states lies in shells that aren't named, such as most elements' outer s, or in no orbital, as between the atoms. Most metals' empty p shells aren't projected on, so their neighbours' counts and shares take in part of that weight.", "The d shell of La is wide enough to take in part of the neighbours' states, so its weight in the filled states and at the Fermi level can be too high.", "The f shell of La is empty in the free atom, so its count is mixed in from other states, and its weight in the filled states and at the Fermi level depends much on the projection.", "These states are calculated without spin–orbit coupling, which would split In 5p."], "values": {"filled_shells": {"La 5d": {"electrons_per_atom": 2.2, "centre_eV": -2.14, "lower_mark_eV": -6.1, "upper_mark_eV": -0.3}, "La 4f": {"electrons_per_atom": 0.1, "centre_eV": -1.53, "lower_mark_eV": -4.7, "upper_mark_eV": -0.2}, "Ag 4d": {"electrons_per_atom": 9.7, "centre_eV": -5.19, "lower_mark_eV": -5.7, "upper_mark_eV": -4.5}, "In 5s": {"electrons_per_atom": 1.1, "centre_eV": -5.79, "lower_mark_eV": -7.8, "upper_mark_eV": -2.1}, "In 5p": {"electrons_per_atom": 2.2, "centre_eV": -2.51, "lower_mark_eV": -6.2, "upper_mark_eV": -0.6}}, "states_at_the_fermi_level_per_eV_per_atom": 0.52, "mean_states_per_eV_per_atom_in_ranges_from_the_fermi_level": {"−1.5 to 0 eV": 0.56, "−0.3 to 0 eV": 0.38, "0 to 0.3 eV": 0.47, "0 to 1.5 eV": 0.6}, "shares_at_the_fermi_level_percent": {"La 5d": 46, "In 5p": 35, "In 5s": 6, "Ag 4d": 4, "La 4f": 4, "the rest": 6}, "states_at_the_fermi_level_per_eV_per_atom_of_its_element": {"La 5d": 0.95, "La 4f": 0.079, "Ag 4d": 0.085, "In 5s": 0.062, "In 5p": 0.36}}, "structure": {"cell": {"a": 4.893, "b": 11.24, "c": 7.319}, "sites": [["La", "4c", 0, 0.0923, 0.25], ["Ag", "4c", 0, 0.7998, 0.25], ["In", "8f", 0, 0.3733, 0.0501]], "relaxed_in": "r²SCAN", "starting_structure": "a calculated one from the Alexandria database"}, "ground_state": {"method": "r²SCAN", "program": "our DFT code", "energy_above_hull_meV_per_atom": 6, "magnetic_order": "none"}, "notes_on_the_results": {"notes": ["Within 1.5 eV of the Fermi level the density of states, per eV and atom and averaged over about 0.1 eV, is highest (1.46) at the upper end of that range. Within 1.5 eV of the Fermi level it is lowest (0.30) at −0.25 eV."]}, "run_times": {"this_property": ["Our DFT code, r²SCAN single point with density of states (8 atoms, 320 k-points, 2,025-point k-mesh for the density of states): 30 s on 16 vCPUs (AMD EPYC)."]}}